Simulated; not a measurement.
{"formula": "Ru2Ir", "space_group": "Cmcm", "property": "relaxed structure and formation energy", "method": {"name": "r²SCAN", "program": "dft", "known_error": "On alloys and other crystals with few anions or none in our tests, it missed measured formation enthalpies by 0.05 eV per atom and volumes by 1.5% on average. Its competing phases and elements may have used any of our builds. Put on one zero, their energies agreed within 0.13 meV per atom in nine of ten, but about one magnetic run in fifty ended in another state."}, "notes": ["A learned potential took the relaxation's first steps, and DFT finished it. No distortion of lower symmetry was looked for, except any that an order of spins or orbitals brings, so the crystal may be unstable against one.", "The values with spin–orbit coupling rest on a further run, with no atom moved. All the others leave it out.", "The hull is built from a list of measured and predicted phases of these elements, in the same method. Most of those were relaxed by a learned potential and then loosely by DFT, which in a few left the potential's cell as it was.", "In our tests the cohesive energies of 22 transition metals missed by 0.4 eV per atom on average, and a compound carries its elements' errors in proportion.", "The states at the Fermi level are averaged over about 0.1 eV.", "A label such as Ru1 counts that element's sites, in the structure's order.", "The formation energy is relative to hcp Ru and fcc Ir.", "Our list of phases has no other structure of this formula, so none was compared."], "values": {"formation_energy_eV_per_atom": -0.057, "energy_above_hull_meV_per_atom": 0, "cohesive_energy_eV_per_atom": 6.63, "band_gap_eV": 0.0, "states_at_fermi_level_per_eV_per_atom": 0.78, "unenhanced_sommerfeld_coefficient_mJ_per_K2_per_mol_of_atoms": 1.84, "density_g_per_cm3": 15.91, "volume_Å3_per_atom": 13.72, "magnetic_order": "none", "formation_energy_with_spin_orbit_eV_per_atom": -0.063, "band_gap_with_spin_orbit_eV": 0.0, "states_at_fermi_level_with_spin_orbit_per_eV_per_atom": 0.79, "dimensions_of_bonding": 3, "is_polar": false, "nearest_neighbours_Å": {"Ru–Ir": 2.65}, "neighbours": {"Ru1": "6 Ir (4 at 2.66 and 2 at 2.73 Å) and 6 Ru (2 at 2.67, 2 at 2.70 and 2 at 2.71 Å) [anticuboctahedron]", "Ru2": "4 Ir (2 at 2.65 and 2 at 2.72 Å) and 8 Ru (4 at 2.66, 2 at 2.70 and 2 at 2.71 Å) [anticuboctahedron]", "Ir": "10 Ru at 2.65 to 2.73 Å and 2 Ir at 2.71 Å [anticuboctahedron]"}, "lowest_mixture_of_other_formulas": [{"formula": "Ru3Ir", "space_group": "P6_3/mmc", "share_of_atoms": 0.667, "formation_energy_eV_per_atom": -0.058, "structure_is_from": "the Materials Project"}, {"formula": "RuIr", "space_group": "Pmma", "share_of_atoms": 0.333, "formation_energy_eV_per_atom": -0.052, "structure_is_from": "our own calculations"}], "energy_above_that_mixture_meV_per_atom": -1}, "structure": {"cell": {"a": 2.714, "b": 14.119, "c": 4.296}, "sites": [["Ru", "4c", 0, 0.0563, 0.25], ["Ru", "4c", 0, 0.7217, 0.25], ["Ir", "4c", 0, 0.3886, 0.25]], "relaxed_in": "r²SCAN", "before_relaxation": {"source": "a calculated one from the Alexandria database", "space_group": "Cmcm", "cell": {"a": 2.741, "b": 14.257, "c": 4.326}, "sites": [["Ru", "4c", 0, 0.0563, 0.25], ["Ru", "4c", 0, 0.7219, 0.25], ["Ir", "4c", 0, 0.3887, 0.25]]}}, "notes_on_the_results": {"notes": ["The relaxed crystal is itself among the listed phases, one from Alexandria.", "No lower state came from starting with parallel or opposed spins."]}, "run_times": {"relaxation_and_ground_state": ["The learned potential PET-MAD, first guess at the structure, which DFT may not use (6 atoms): 13 s on 4 vCPUs (Intel Xeon).", "r²SCAN single point, 17 runs: from 6 s (6 atoms, 120 k-points, spin-polarised) to 30 s (12 atoms, 200 k-points, spin-polarised, light settings) on 4 vCPUs, summing to 3.8 min.", "r²SCAN single point (12 atoms, 200 k-points, spin-polarised, light settings): 12 s on 16 vCPUs (AMD EPYC).", "r²SCAN relaxation, 2 runs (6 atoms, 5 steps): 24 s (450 k-points) and 24 s (1,080 k-points) on 4 vCPUs (Intel Xeon).", "r²SCAN single point with band energies (6 atoms, 560 k-points, bands at 415 k-points): 29 s on 4 vCPUs (Intel Xeon Platinum 8375C).", "r²SCAN single point with density of states (6 atoms, 288 k-points, 2,304-point k-mesh for the density of states): 25 s on 4 vCPUs (Intel Xeon Platinum 8488C).", "r²SCAN+SOC single point with density of states (6 atoms, 288 k-points, 2,304-point k-mesh for the density of states): 57 s on 4 vCPUs (Intel Xeon 6975P-C).", "Together these used 30 vCPU-minutes."]}}